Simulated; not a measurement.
{"material": "Fm-3m Yb(100) on Fm-3m Pd(100)", "family": "joints between two conductors", "design": {"substrate": "Pd", "film": "Yb", "fit": 1}, "method": "One abrupt interface between two stoichiometric slabs in vacuum, at 0 K, with the film strained to the substrate. Indices are on the axes of each space group's standard setting. Each crystal was relaxed beforehand in r²SCAN+rVV10 in VASP. The learned potential PET-MAD ranked its faces and endings, and with D3 chose the arrangement, and but for magnetic metals and some other magnets set the film's thinning and inner displacements and each slab's far face, which DFT holds as they are. r²SCAN+rVV10 in our DFT code (PAW, 480 eV, dipole correction) relaxed up to 6 Å on each side of the interface, and the same atoms of each slab alone, for up to three pairs of endings. The values are those of the pair with the highest work of separation less the cost of its two cuts, which is the potential's less what the bare slabs gain in DFT.", "check_against_measurements": {"summary": "The works were compared with published values for 30 pairs. The 6 pairs of solid elements, whose values rest on estimated surface energies, were 0.27 J/m² off (root mean square), but the 24 of a metal on a carbide, nitride or boride, mostly measured as liquid drops and then raised by 28% (the median by which the solid metals' calculated surface energies exceed their liquids' measured surface tensions), were 1.3 J/m² too high on average, and their differences hardly beat predicting none (1.15 against 1.26 J/m²). The work functions of 41 faces, nearly all of elements, were 0.31 eV off, and 0.11 eV too low on average. Works between other compounds, and the distance, are unchecked. About a fifth of the library was added after this comparison: most of its magnets, ordered alloys and semimetals, every crystal of over 24 atoms, and those with Pr, Nd or a noble gas.", "properties": {"work of separation": {"bar": "missed, with an error in a change of 1.18 J/m², against a bar of 0.45 and 1.44 for predicting no change", "least_change_taken_as_resolved": "1.45 J/m²"}, "contact potential": {"bar": "missed, with an error in a change of 0.41 eV, against a bar of 0.30 and 0.82 for predicting no change", "least_change_taken_as_resolved": "0.45 eV"}}}, "warnings": ["Nothing tests how far the two crystals would react in time, or whether this interface could be grown. Other faces, endings or oxygen contents can give very different values."], "substrate": {"formula": "Pd", "space_group": "Fm-3m", "lattice_lengths_A": [3.897, 3.897, 3.897], "face": "(100)", "cells_in_the_ending": 1, "outer_planes_before_relaxing": "Pd, Pd at 1.9 Å", "bare_work_function_eV": 5.19}, "film": {"formula": "Yb", "space_group": "Fm-3m", "lattice_lengths_A": [5.35, 5.35, 5.35], "face": "(100)", "cells_in_the_ending": 1, "outer_planes_before_relaxing": "Yb, Yb at 2.7 Å", "note": "The lattice lengths are the unstrained crystal's, and the bare levels the strained film's.", "bare_work_function_eV": 2.71}, "fit": "1 cell of Yb(100) on 2 of Pd(100), with [01-1] along [001], in 15.2 Å² and 17 atoms; the film is strained by +3.0% and +3.0% in the plane and −5.6% along its normal", "values": {"work_of_separation_J_per_m2": 3.72, "shortest_distance_across_A": 2.75, "contact_potential_eV": -2.48}, "standard_errors": {}, "definitions": {"work_of_separation_J_per_m2": "The energy to part the interface into two relaxed slabs, with the film still strained.", "shortest_distance_across_A": "The shortest distance between an atom of the substrate and one of the film.", "contact_potential_eV": "The film's work function less the substrate's, on the bare faces that join."}, "search": ["the learned potential PET-MAD, with D3's dispersion, relaxed 32 placings, and has a work of separation of 3.37 J/m² for this one", "the potential has no spin, and was given Ca in place of Yb"], "other_endings": [], "bonding": "shortest distance across 2.75 Å (Yb–Pd, the film's atom first); contacts within 1.17 times their covalent radii and 0.7 Å of both atoms' shortest: Yb–Pd 26.3 per nm² at 2.75 Å", "structure": {"cell_A": [[2.756, 2.756, 0.0], [-2.756, 2.756, 0.0], [0.0, 0.0, 36.0]], "symbols": "Pd Pd Pd Pd Pd Pd Pd Pd Pd Pd Pd Pd Yb Yb Yb Yb Yb", "substrate_atoms": 12, "positions_from_the_learned_potential_A": [[-1.38, 4.13, 6.56], [-2.75, 2.76, 8.48], [-1.38, 4.13, 10.41], [0.0, 0.0, 12.35], [1.38, 1.38, 14.28], [-0.0, 5.51, 16.25], [-1.38, 1.38, 6.56], [0.0, 2.76, 8.48], [-1.38, 1.38, 10.41], [0.0, 2.76, 12.35], [-1.38, 1.38, 14.3], [-0.0, 2.76, 16.25], [1.37, 1.38, 29.44], [1.36, 4.14, 26.72], [1.36, 1.39, 23.98], [1.36, 4.14, 21.2], [1.36, 1.38, 18.27]], "relaxed_positions_A": [[-1.38, 4.13, 6.56], [-2.75, 2.76, 8.48], [-1.38, 4.13, 10.41], [0.0, 0.0, 12.35], [1.38, 1.38, 14.3], [-0.0, 5.51, 16.31], [-1.38, 1.38, 6.56], [0.0, 2.76, 8.48], [-1.38, 1.38, 10.41], [0.0, 2.76, 12.35], [-1.38, 1.38, 14.32], [-0.0, 2.76, 16.31], [1.38, 1.37, 28.5], [1.38, 4.13, 25.79], [1.37, 1.38, 23.04], [1.37, 4.14, 20.7], [1.38, 1.38, 18.25]], "largest_force_eV_per_A": 0.037}, "run_times": ["structure search with the learned potential PET-MAD and D3 (17 atoms): 72 s on 16 vCPUs (AMD EPYC).", "r²SCAN+rVV10 relaxation of a slab in our DFT code, 2 runs (5 to 17 atoms): 65 to 278 s each on 16 vCPUs (Intel Xeon).", "r²SCAN+rVV10 single point of a slab in our DFT code, 2 runs (5 to 17 atoms): 40 to 127 s each on 16 vCPUs (Intel Xeon).", "r²SCAN+rVV10 relaxation of a slab in our DFT code (12 atoms): 45 s on 16 vCPUs (Intel Xeon).", "r²SCAN+rVV10 single point of a slab in our DFT code (12 atoms): 26 s on 16 vCPUs (Intel Xeon)."]}